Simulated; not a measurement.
{"formula": "CuS2Cl", "space_group": "P2_1/c", "property": "effective masses", "method": {"name": "r²SCAN+rVV10 without spin–orbit coupling or phonons, as the bare bands' conductivity masses, averaged over each edge's carriers at 300 K", "program": "The DFT code and BoltzTraP2 26.3.1"}, "notes": ["The layers lie in the ab plane.", "A carrier's mass is the harmonic mean over directions.", "The distance to the next band is the least at one k-point, among the states within 0.1 eV of the edge.", "Coordinates of k are in the reciprocal axes of the conventional cell.", "The remaining notes are on the crystal's structure and ground state.", "r²SCAN+rVV10 puts Cu's and Ag's filled d levels too high, so such a compound's gap is typically 0.6 to 1.1 eV too narrow, and can close."], "caution": "Some of these results are doubtful; see the notes after them.", "structure": {"cell": {"a": 7.382, "b": 4.701, "c": 11.315, "beta": 119.38}, "sites": [["Cu", "4e", 0.1837, 0.2062, 0.2468], ["S", "4e", 0.309, -0.0208, 0.6594], ["S", "4e", 0.4374, 0.6125, 0.8356], ["Cl", "4e", 0.1091, 0.0435, 0.89]], "relaxed_in": "r²SCAN+rVV10", "starting_structure": "a calculated one from the Open Quantum Materials Database"}, "values": {"electron_mass_mₑ": 1.6, "electron_masses_by_direction_mₑ": {"along b": 0.86, "at 25° from [101]": 2.0, "at 2° from [10−1]": 5.4}, "electron_mass_within_layers_mₑ": 1.4, "electron_density_of_states_mass_mₑ": 2.3, "effective_density_of_conduction_states_at_300_K_per_cm3": 8.7e+19, "conduction_bottom_at": "Γ", "distance_to_the_next_conduction_band_eV": 0.0, "hole_mass_mₑ": 1.6, "hole_masses_by_direction_mₑ": {"along a": 0.94, "along b": 1.3, "normal to the ab plane": 22}, "hole_mass_within_layers_mₑ": 1.1, "hole_density_of_states_mass_mₑ": 3.5, "effective_density_of_valence_states_at_300_K_per_cm3": 1.7e+20, "valence_top_at": "near k = (0.43, 0, −0.55)", "distance_to_the_next_valence_band_eV": 0.0}, "ground_state": {"method": "r²SCAN+rVV10", "program": "dft", "energy_above_hull_meV_per_atom": 0, "magnetic_order": "none"}, "notes_on_the_results": {"notes": ["HSE06 puts the valence top at Γ, so the holes' masses may differ from these.", "The gap of these bands, 1.10 eV, is well under HSE06's with spin–orbit coupling, 1.85, so their edges may be other states than the real ones, or have other shapes."], "on_the_method": {"known_error": "These bands' gap is far from HSE06's, which our tests don't cover, and a light band's mass can then be off by a factor of two or more."}}, "run_times": {"this_property": ["r²SCAN+rVV10 single point with band energies, 6 runs (16 atoms, 30 k-points): from 12 s (bands at 165 k-points) to 28 s (bands at 278 k-points) on 16 vCPUs, summing to 95 s.", "r²SCAN+rVV10 single point with band energies (16 atoms, 30 k-points, bands at 1 k-point): 12 s on 4 vCPUs (Intel Xeon).", "BoltzTraP2, band interpolation and Boltzmann transport (16 atoms, 10 bands, 707 irreducible k-points): 25 s on 4 vCPUs (AMD EPYC).", "Together these used 28 vCPU-minutes."]}}